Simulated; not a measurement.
{"formula": "PrBO3", "space_group": "Pnma", "property": "point defect", "of": {"defect": "Mg on Pr's site"}, "method": {"name": "DD-RSH-CAM supercell at one k-point, with the atoms held where r²SCAN left them after a search in PBEsol, and corrected for its size", "program": "VASP 6.6.1, with our DFT code for the band gap and the permittivities, and pydefect 0.10.1 for the correction", "known_error": "Four deep acceptors' levels were 0.4 to 1.2 eV deeper than measured."}, "notes": ["Charges from +1 to −1 were calculated, in a supercell of 80 atoms whose images lie 10.1 Å apart. There, at one mean-value k-point, away from Γ, VASP relaxed ten defect structures with PBEsol, and then, with r²SCAN, the best at each charge that the defect held. A relaxation stops, often at its first step in the second functional, once it is predicted to gain under 4 meV more in the first or 8 meV in the second, and that gain is counted. One that runs out of steps may have up to 50 meV left. The size correction (after Kumagai and Oba) uses a static permittivity of 11.2 to 14.6 by axis.", "A real Pr ion may take a hole itself, and turn tetravalent, so a state or level that has holes on other atoms may not be real.", "This Mg has no valence electron left to give once the defect's charge is −1, so at +1 the further holes are on the host's atoms. Only the nearest neighbours are listed, so longer bonds may be left out.", "In our tests on nine oxides of Zn, Cd or main-group metals, DD-RSH-CAM's gap was always wider than the measured one, by 0.7 eV on average. So this gap may be too wide, and levels may lie nearer one edge or both than is given.", "The remaining notes are on the crystal's structure and ground state.", "Pr is calculated as trivalent, with its 4f electrons held in the core, so their moment and levels are left out. Its PAW file is pslibrary's, regenerated with an added f projector that was set by agreement with VASP.", "Pr's filled 4f level can really lie above the anions' bands, and narrow the gap greatly.", "The gap in r²SCAN is usually too narrow, unless a real 4f level lies inside it."], "caution": "Some of these results are doubtful; see the notes after them.", "values": {"host_band_gap_eV": 8.03, "stable_charges": [1, -1], "transition_levels": [{"charges": "+1/-1", "above_valence_band_eV": 2.19, "below_conduction_band_eV": 5.83}]}, "structure": {"cell": {"a": 5.799, "b": 5.074, "c": 8.178}, "sites": [["Pr", "4c", 0.2428, 0.25, 0.0846], ["B", "4c", 0.0837, 0.25, 0.7384], ["O", "4c", 0.0992, 0.25, 0.5717], ["O", "8d", 0.0878, 0.0167, 0.8234]], "relaxed_in": "r²SCAN", "starting_structure": "a calculated one from the Materials Project"}, "ground_state": {"method": "r²SCAN", "program": "our DFT code", "energy_above_hull_meV_per_atom": 0, "magnetic_order_without_4f_moments": "none"}, "notes_on_the_results": {"notes": ["VASP then ran DD-RSH-CAM on three of the defect's structures and on the perfect cell, with the atoms held. Those are the states that were stable in r²SCAN or might become so, and the hybrid hasn't tested any other charge. The valence-band top is the perfect cell's highest level, moved by r²SCAN's step from its k-point to the true top, and the gap of 8.0 eV is DD-RSH-CAM's by our DFT code. The 4f electrons of Pr are held in the core, so any band edge, level or trapping that they would bring is left out. DD-RSH-CAM's share of exact exchange falls from 100% at short range to 28% at long range, which is the inverse of the crystal's electronic permittivity, and is half way between at 0.3 Å.", "As the Fermi level rises through the gap, the defect's charge goes from +1 to −1. (+1/−1) lies 2.19 eV above the valence-band top and 5.83 eV below the conduction-band bottom. It takes more than one electron at once (negative U), and there the charge 0 lies 0.31 eV higher.", "Counting from the valence-band top, the study from r²SCAN's energies, in HSE06's gap of 6.3 eV, has (+1/0) at 0.79 eV; (0/−1) at 0.96 eV. That puts (+1/0) 5.55 eV and (0/−1) 5.38 eV below HSE06's conduction-band bottom.", "At a charge of −1, it has 5 O at 2.07 to 2.32 Å and 1 B at 2.53 Å, where Pr had 9 O at 2.43 to 2.70 Å (of which 4 O are now 3.11 to 3.56 Å away), and lies 0.8 Å off the site. At a charge of +1, it has 6 O at 2.00 to 2.71 Å, where Pr had 9 O at 2.43 to 2.70 Å (of which 3 O are now 2.93 to 3.50 Å away), and lies 0.8 Å off the site, and 2 O atoms have moved 0.9 to 1.1 Å towards the defect's site, and two O have formed a bond of 1.51 Å.", "At a charge of 0, DD-RSH-CAM leaves a force of 2.4 eV/Å, net of any in the perfect cell, on an atom of a localised state that misses being stable by 0.31 eV, so that state might gain up to some tenths of an eV by relaxing.", "The remaining notes are on the crystal's structure and ground state.", "Only estimates put some other structures of this formula higher, so one may still be lower. They rest on stored DFT results in VASP's r²SCAN, shifted by a fit to the scale of our DFT code's r²SCAN. Only the shift depends on structures that a learned potential relaxed."]}, "run_times": {"this_property": ["Our DFT code, r²SCAN DFPT permittivity and Born charges with their ground state (20 atoms, 36 k-points, 144-point k-mesh for the field's response in a reduced basis): 95 s on 16 vCPUs (AMD EPYC).", "Our DFT code, RPA@r²SCAN dielectric matrix at one q-point with its ground state (20 atoms, 2 k-points, 1,004 empty bands, 150 eV screening cutoff): 21 s on 16 vCPUs (Intel Xeon).", "Our DFT code, DD-RSH-CAM single point (20 atoms, 24 k-points): 27 s on 16 vCPUs (AMD EPYC).", "Our DFT code, DD-RSH-CAM's screened stand-in single point with band energies (20 atoms, 24 k-points, bands at 1 k-point): 48 s on 16 vCPUs (Intel Xeon).", "Our DFT code, r²SCAN single point (20 atoms, 36 k-points): 9 s on 4 vCPUs (AMD EPYC).", "Our DFT code, HSE06 single point with band energies (20 atoms, 24 k-points, bands at 1 k-point): 40 s on 16 vCPUs (AMD EPYC).", "Our DFT code, r²SCAN single point with band energies (20 atoms, 90 k-points, bands at 4 k-points): 12 s on 4 vCPUs (AMD EPYC).", "Our DFT code, r²SCAN DFPT Γ-point phonons, permittivity and Born charges with their ground state (20 atoms, 36 k-points, 144-point k-mesh for the field's response in a reduced basis): 3.3 min on 16 vCPUs (AMD EPYC).", "pydefect, finite-size charge corrections, 11 runs: 2 to 4 s each on 4 vCPUs, summing to 26 s.", "Its runs, timed or not, include those on the perfect crystal, and the semilocal search for the defect's structures."]}}